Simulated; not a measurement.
{"formula": "Ba3Ga3N5", "space_group": "C2/c", "property": "surface energy and band edges", "of": {"face": "(0 0 1)", "terminations": ["half a plane of Ba, with N at 0.84 Å beneath it as cut", "half a plane of Ba, with N at 0.84 Å beneath it as cut"]}, "method": {"name": "r²SCAN on a slab, with HSE06 for the band edges that are marked so", "program": "dft", "known_error": "In our tests on ten faces, ionisation energies were on average 0.4 eV off in HSE06 and 0.8 in r²SCAN, and up to 1.1 and 1.7 too low (MgO), and seven faces' affinities 0.3 and 0.4 eV off on average, and up to 0.9 and 1.2; the surface energy is untested."}, "notes": ["The band edges are the crystal's own, and leave out the face's states in the gap, which either side may hold.", "The cut leaves half of one plane on each side, and a face that ends in a whole plane can have very different values.", "The cut breaks 18.6 Ba–N (2.72 to 3.12 Å) bonds per nm², for the two new faces together.", "The slab's two sides end in the same planes, but their atoms may lie differently, so its energy and stress are their means, and any pair of numbers has one for each.", "The slab is bare and stoichiometric. A learned potential (PET-OMat) chose its cut and starting positions, from which r²SCAN relaxed it, with its middle held. A reconstruction may have been missed.", "The remaining notes are on the crystal's structure and ground state.", "The gap in r²SCAN is typically 20 to 30% too narrow, by our tests."], "caution": "Some of these results are doubtful; see the notes after them.", "structure": {"cell": {"a": 16.783, "b": 8.333, "c": 11.651, "beta": 109.81}, "sites": [["Ba", "4e", 0, 0.1554, 0.25], ["Ba", "4e", 0, 0.6617, 0.25], ["Ba", "8f", 0.189, 0.4096, 0.3841], ["Ba", "8f", 0.206, 0.1248, 0.8374], ["Ga", "8f", 0.0793, 0.0675, 0.9984], ["Ga", "8f", 0.0796, 0.4355, 0.0568], ["Ga", "8f", 0.0977, 0.245, 0.5497], ["N", "8f", 0.0302, 0.3987, 0.4211], ["N", "8f", 0.0446, 0.0743, 0.617], ["N", "8f", 0.137, 0.2682, 0.0031], ["N", "8f", 0.1514, 0.1033, 0.4612], ["N", "8f", 0.1564, 0.4079, 0.6735]], "relaxed_in": "r²SCAN", "starting_structure": "a measured one from the Crystallography Open Database", "slab": {"atoms": 88, "thickness_A": 21.9, "surface_cell": {"a": 8.33, "b": 9.37, "gamma": 116.4}}}, "values": {"mean_surface_energy_J_per_m2": 0.74, "ionisation_energy_eV": [1.62, 1.78], "electron_affinity_eV": [-0.32, -0.15], "ionisation_energy_hse06_eV": [1.93, 2.12], "electron_affinity_hse06_eV": [-0.62, -0.43], "empty_surface_states_below_conduction_bottom_eV": 1.33, "mean_tensile_surface_stress_averaged_over_directions_N_per_m": 0.7, "outer_atoms_move_out_from_slab_middle_A": [{"Ba": -0.23}, {"Ba": -0.19}]}, "ground_state": {"method": "r²SCAN", "program": "dft", "energy_above_hull_meV_per_atom": 8, "magnetic_order": "none"}, "notes_on_the_results": {"notes": ["The ionisation energy lies outside the usual range, so it may be wrong.", "The lowest of the face's empty states lies only 1.02 eV under the lower of the two vacuum levels. If it's on that side, it may reach well outside the face.", "Another cut of this face gives 0.85 J/m².", "The remaining notes are on the crystal's structure and ground state.", "Learned potentials relaxed some other structures of this formula and put them higher, and DFT didn't calculate them, so one may still be lower."]}, "run_times": {"this_property": ["The learned potential PET-OMat, first guess at the structure, which DFT may not use (44 atoms): 12 s on 4 vCPUs (AMD EPYC).", "The learned potential PET-OMat, screening and relaxations of candidate slabs, 4 runs: from 1.9 min (at most 128 atoms, 1 face) to 9.4 min (at most 200 atoms, 8 faces) on 16 vCPUs, summing to 21 min.", "r²SCAN relaxation in a fixed cell (88 atoms, 4 k-points, cell with vacuum, 5 steps): 5 s on one H100 GPU.", "r²SCAN relaxation in a fixed cell, 7 runs (cell with vacuum): from 24 s (44 atoms, 4 k-points, 6 steps) to 9.6 min (176 atoms, 15 k-points, 6 steps) on 16 vCPUs, summing to 17 min.", "r²SCAN single point, 3 runs: from 53 s (44 atoms, 24 k-points) to 2.6 min (88 atoms, 6 k-points, cell with vacuum) on 4 vCPUs (Intel Xeon 6975P-C), summing to 4.9 min.", "r²SCAN single point, 13 runs: from 11 s (44 atoms, 4 k-points, cell with vacuum) to 8.8 min (176 atoms, 28 k-points, cell with vacuum) on 16 vCPUs (AMD EPYC), summing to 22 min.", "r²SCAN single point with band energies, 4 runs: from 8 s (44 atoms, 15 k-points, bands at 1 k-point) to 16 min (176 atoms, 28 k-points, bands at 14 k-points, cell with vacuum) on 16 vCPUs (AMD EPYC), summing to 21 min.", "HSE06 single point with band energies (44 atoms, 15 k-points, bands at 1 k-point): 39 s on 32 vCPUs (AMD EPYC).", "HSE06 single point, 3 runs (cell with vacuum): from 49 s (44 atoms, 4 k-points) to 13 min (88 atoms, 6 k-points) on 16 vCPUs (AMD EPYC), summing to 17 min.", "Together these used 27 vCPU-hours and 5 s of an H100.", "These runs were for 4 cuts of its faces together."]}}